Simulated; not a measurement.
{"property": "hyperfine couplings of a paramagnetic defect, as ESR and ENDOR would see them", "host": "4H-SiC", "formula": "SiC", "defect": "B on a site of C next to an interstitial F", "symbol": "B_C–F_i", "charge": 1, "spin_S": "1/2", "lies_on": "the quasi-cubic site of C", "method": "Every coupling is calculated by DFT, and not measured, in the plane-wave PAW program VASP 6.6.1 (a patched build), with the tensors as in Szász, Hornos, Marsman and Gali (Phys. Rev. B 88, 075202). Each is under its method's name: the screened hybrid HSE06; DD-PBE0, an unscreened hybrid with a share of 1/ε∞ = 0.151 of exact exchange (with ε∞ from r²SCAN in our DFT code); the meta-GGA r²SCAN; or the GGA PBEsol. With less exact exchange a trapped carrier tends to spread further. The cell has 160 sites, on r²SCAN's lattice from our DFT code, with the Γ point alone, a cutoff of 400 eV and the PAW files B, C, F and Si_GW. The starting structure and the spin came from an earlier search over sites, shapes and spins, in r²SCAN and HSE06 in our DFT code. HSE06 relaxed it at that spin, aiming at forces under 0.05 eV/Å. Each method was then made self-consistent at that one structure and spin, from HSE06's orbitals. To show the one k-point's error, which is probably smaller in the hybrids, PBEsol was also run on a 2×2×2 Monkhorst–Pack mesh. The contact term includes VASP's perturbative term for the core's polarisation at B, C and F, which VASP finds with a GGA's potential in every method. It leaves out the frozen core's polarisation at Si. The calculation is scalar-relativistic, with no spin–orbit coupling, and so has no g shift and no orbital term. It has no vibrations either. Nuclear spins, moments and abundances are from EasySpin's table, after Stone (IAEA INDC(NDS)-0658 and 0650).", "lab_check": "For nuclei other than transition-metal guests' own, the method passed its check against 73 measured couplings of 45 centres: HSE06's median error in a coupling's size was 7%, with 65 within 30%. DD-PBE0's was 7%, r²SCAN's 10% and PBEsol's 19%. HSE06's median error in 16 measured quadrupole couplings' sizes was 8%, and 58 of 71 centres had the point group of their source's model. Signs weren't checked, and many of the measured values were read from abstracts or from others' tables. Another 8 measured centres have no finished calculation.", "known_error": "In tests in HSE06 on a few centres, the largest coupling of the atom with the most spin changed by up to 7% in a cell twice as large (5 centres, in SiC, AlN, Si₃N₄ and HfO₂), by up to 3% with a higher cutoff and finer grids (9 centres), and by under 1% when relaxed further (10). In the first two of those tests, weaker couplings changed by up to 11% and 6%. All of those were at the Γ point. For five more centres in smaller cells of InGaZnO₄, In₂O₃ and ZnO, three of them at a mean-value point, the higher cutoff and finer grids changed none by over 4%. In narrower gaps the spin reaches further, and the errors are larger: for Se⁺ in Si, in PBEsol, 512 sites on a mesh changed the nearest Si's coupling by about 20%, and a weaker one by over a factor of two. Each PAW file was tested on a few small radicals or free ions, against all-electron X2C in PySCF in the same functional, with the coupling's operator by our own code. Each isotope below has VASP's error in a for the worst test with s-like spin, and for the worst with pure p or d spin, whose a comes from polarisation alone, where there was such a test. Those errors are percentages of the all-electron HSE06 value, and a positive one lies on the side away from zero. With p or d spin, much of r²SCAN's and PBEsol's difference from HSE06 in a is this error in the core's treatment, so b and the atoms' spins compare the functionals more fairly. The field gradients weren't tested in that way. Quadrupole couplings of B, Zn, Ga, Ge and In may be somewhat off. Searching 61 defects again, with three times the random moves, found a lower state at 7 of their 183 stable charges (4%).", "definitions": "Couplings are for H = S·A·I, with the state's whole spin S, and include the sign of the isotope's magnetic moment. The isotropic part a is the contact term. The axial part b is half of the dipolar principal value of largest size, so an axial tensor has a + 2b along its axis and a − b across it. At g = 2, 28.0 MHz splits a line by 1 mT. Vzz is the electric field gradient's principal value of largest size, and η is |Vxx − Vyy|/|Vzz|. In the methods other than HSE06, b and Vzz are from the principal values whose axes lie nearest to HSE06's. An atom's spin is the net spin, in electrons, of all the space that is nearer to it than to any other atom, so a vacancy's is shared among its neighbours. The parts by angular momentum are those within its PAW sphere, which misses much of a diffuse orbital and can take in some of a neighbour's. Places are in Å from the defect's middle. They and the axes are in the Cartesian frame of the primitive cell below. A small v is a vacancy.", "structure_in_HSE06": {"in_words": "One B lies 0.41 Å from a 4-fold site of C, with 1 F at 1.43 Å and 3 Si at 1.92 to 2.08 Å. One F lies between the sites, with 1 B at 1.43 Å and 1 Si at 1.68 Å. Those two atoms are 1.43 Å apart.", "atoms_as_element_x_y_z_spin": ["B -0.01 -0.26 0.67 0.38", "F 0.01 0.26 -0.67 0.05", "Si 0.00 -0.16 -2.30 0.00", "Si -1.68 -1.13 1.01 0.02", "Si 1.68 -1.12 1.02 0.02", "Si 0.00 1.78 1.07 0.15", "C 1.61 0.73 -2.40 0.00", "C -1.61 0.73 -2.40 0.00"]}, "spin_on_all_atoms_by_element": {"HSE06": {"B": 0.38, "C": 0.34, "F": 0.05, "Si": 0.24}, "DD-PBE0": {"B": 0.36, "C": 0.36, "F": 0.05, "Si": 0.23}, "r²SCAN": {"B": 0.36, "C": 0.38, "F": 0.05, "Si": 0.22}, "PBEsol": {"B": 0.31, "C": 0.42, "F": 0.04, "Si": 0.23}, "PBEsol on the mesh": {"B": 0.32, "C": 0.39, "F": 0.04, "Si": 0.25}}, "isotopes": {"¹⁹F": {"I": "1/2", "γ/2π_MHz/T": 40.078, "natural_abundance_percent": 100.0, "tests_on_radicals": {"with s-like spin": {"all_electron_a_in_HSE06_MHz": 999, "VASP's_error_percent": {"HSE06": -1, "r²SCAN": 7, "PBEsol": 0}}, "with pure p spin": {"all_electron_a_in_HSE06_MHz": 153, "VASP's_error_percent": {"HSE06": 32, "r²SCAN": 205, "PBEsol": 59}}, "VASP's_error_in_b_in_HSE06_percent": 1}}, "¹¹B": {"I": "3/2", "γ/2π_MHz/T": 13.663, "Q_barn": 0.04059, "natural_abundance_percent": 80.1, "tests_on_radicals": {"with s-like spin": {"all_electron_a_in_HSE06_MHz": 375, "VASP's_error_percent": {"HSE06": 1, "r²SCAN": 2, "PBEsol": 4}}, "with pure p spin": {"all_electron_a_in_HSE06_MHz": -22.0, "VASP's_error_percent": {"HSE06": 99, "r²SCAN": -81, "PBEsol": 5}}, "VASP's_error_in_b_in_HSE06_percent": 2}}, "²⁹Si": {"I": "1/2", "γ/2π_MHz/T": -8.465, "natural_abundance_percent": 4.6832, "tests_on_radicals": {"with s-like spin": {"all_electron_a_in_HSE06_MHz": -416, "VASP's_error_percent": {"HSE06": 1, "r²SCAN": -5, "PBEsol": 2}}, "with pure p spin": {"all_electron_a_in_HSE06_MHz": -145, "VASP's_error_percent": {"HSE06": 3, "r²SCAN": -15, "PBEsol": 8}}, "VASP's_error_in_b_in_HSE06_percent": -1}}, "¹³C": {"I": "1/2", "γ/2π_MHz/T": 10.708, "natural_abundance_percent": 1.07, "tests_on_radicals": {"with s-like spin": {"all_electron_a_in_HSE06_MHz": 288, "VASP's_error_percent": {"HSE06": 1, "r²SCAN": 9, "PBEsol": 5}}, "with pure p spin": {"all_electron_a_in_HSE06_MHz": 83.2, "VASP's_error_percent": {"HSE06": 5, "r²SCAN": 40, "PBEsol": 19}}, "VASP's_error_in_b_in_HSE06_percent": 3}}}, "about_the_shells": "No symmetry was imposed on the runs. The approximate point group has those of the crystal's operations that keep the nearby atoms within 0.07 Å (0.2 Å in a flexible network, if its bonds match), and the main spins and their couplings within 15%, in HSE06 or on a mesh if one was run. Spins and tensors are averaged over it, since the supercell and its k-point often have less symmetry than the defect. Where they split like nuclei by more than that, the group found is too low. A shell is the nuclei of one element that lie about as far from the defect's middle and whose principal values match within about 5% of the largest, by symmetry or by chance. Its values are their mean, and its place, neighbours and axis are those of one of them. Only the defect's own atoms, those with the most spin and the most strongly coupled are given, and none that lies nearly as close to the defect's image in the next cell. The values are for one frozen structure, whose spin can be gathered on fewer atoms than ESR finds. A real centre that hops or tunnels between like distortions shows their average, and one on another of the host's sites may differ.", "approximate_point_group": "Cs", "shells": [{"nucleus": "¹⁹F", "count": 1, "role": "the defect's own", "place_Å": "0.01 0.26 -0.67", "from_the_nearest_atom_with_the_most_spin_Å": 1.43, "neighbours": "1 B at 1.43 Å and 1 Si at 1.68 Å", "spin_on_each_atom": {"HSE06": 0.049, "DD-PBE0": 0.047, "r²SCAN": 0.048, "PBEsol": 0.042, "PBEsol on the mesh": 0.044}, "spin_in_its_sphere_in_HSE06": {"s": 0.002, "p": 0.03}, "isotropic_a_MHz": {"HSE06": 182, "DD-PBE0": 158, "r²SCAN": 233, "PBEsol": 100, "PBEsol on the mesh": 116}, "core's_part_of_a_in_HSE06_MHz": -49.5, "axial_b_MHz": {"HSE06": 75.9, "DD-PBE0": 72.6, "r²SCAN": 69.1, "PBEsol": 62.7, "PBEsol on the mesh": 68.6}, "principal_values_in_HSE06_MHz": [334, 108, 104], "axis_of_b_in_HSE06": "0.00 0.83 0.56"}, {"nucleus": "¹¹B", "count": 1, "role": "the defect's own and the one with the most spin in HSE06", "place_Å": "-0.01 -0.26 0.67", "neighbours": "1 F at 1.43 Å and 3 Si at 1.92 to 2.08 Å", "spin_on_each_atom": {"HSE06": 0.375, "DD-PBE0": 0.358, "r²SCAN": 0.358, "PBEsol": 0.31, "PBEsol on the mesh": 0.318}, "spin_in_its_sphere_in_HSE06": {"s": 0.012, "p": 0.218}, "isotropic_a_MHz": {"HSE06": 14.6, "DD-PBE0": 13.9, "r²SCAN": 40.3, "PBEsol": 13.9, "PBEsol on the mesh": 14.9}, "core's_part_of_a_in_HSE06_MHz": -38.0, "axial_b_MHz": {"HSE06": 29.5, "DD-PBE0": 28.2, "r²SCAN": 29.1, "PBEsol": 23.6, "PBEsol on the mesh": 24.4}, "principal_values_in_HSE06_MHz": [73.7, -16.4, -13.4], "axis_of_b_in_HSE06": "0.00 0.96 0.26", "quadrupole_coupling_eQVzz/h_MHz": {"HSE06": -3.61, "DD-PBE0": -3.51, "r²SCAN": -3.54, "PBEsol": -3.2, "PBEsol on the mesh": -3.27}, "η_in_HSE06": 0.64}, {"nucleus": "²⁹Si", "count": 1, "place_Å": "0.00 1.78 1.07", "from_the_nearest_atom_with_the_most_spin_Å": 2.08, "neighbours": "3 C at 1.84 to 1.87 Å and 1 B at 2.08 Å", "spin_on_each_atom": {"HSE06": 0.151, "DD-PBE0": 0.141, "r²SCAN": 0.136, "PBEsol": 0.118, "PBEsol on the mesh": 0.127}, "spin_in_its_sphere_in_HSE06": {"s": 0.005, "p": 0.082, "d": 0.02}, "isotropic_a_MHz": {"HSE06": -32.2, "DD-PBE0": -30.0, "r²SCAN": -41.1, "PBEsol": -32.7, "PBEsol on the mesh": -41.3}, "axial_b_MHz": {"HSE06": -29.9, "DD-PBE0": -27.8, "r²SCAN": -27.2, "PBEsol": -22.8, "PBEsol on the mesh": -24.3}, "principal_values_in_HSE06_MHz": [-91.9, -3.03, -1.67], "axis_of_b_in_HSE06": "0.00 0.95 0.33"}, {"nucleus": "¹³C", "count": 1, "place_Å": "0.00 1.62 2.90", "from_the_nearest_atom_with_the_most_spin_Å": 2.92, "neighbours": "4 Si at 1.84 to 1.91 Å", "spin_on_each_atom": {"HSE06": 0.101, "DD-PBE0": 0.1, "r²SCAN": 0.102, "PBEsol": 0.095, "PBEsol on the mesh": 0.101}, "spin_in_its_sphere_in_HSE06": {"s": 0.005, "p": 0.059}, "isotropic_a_MHz": {"HSE06": 25.7, "DD-PBE0": 22.9, "r²SCAN": 31.0, "PBEsol": 18.4, "PBEsol on the mesh": 19.6}, "core's_part_of_a_in_HSE06_MHz": -12.0, "axial_b_MHz": {"HSE06": 11.1, "DD-PBE0": 10.9, "r²SCAN": 11.4, "PBEsol": 10.0, "PBEsol on the mesh": 10.6}, "principal_values_in_HSE06_MHz": [47.8, 15.1, 14.0], "axis_of_b_in_HSE06": "0.00 0.66 0.75"}, {"nucleus": "¹³C", "count": 2, "place_Å": "1.55 -2.86 0.27", "from_the_nearest_atom_with_the_most_spin_Å": 3.05, "neighbours": "4 Si at 1.89 to 1.90 Å", "spin_on_each_atom": {"HSE06": 0.047, "DD-PBE0": 0.049, "r²SCAN": 0.051, "PBEsol": 0.051, "PBEsol on the mesh": 0.047}, "spin_in_its_sphere_in_HSE06": {"s": 0.003, "p": 0.028}, "isotropic_a_MHz": {"r²SCAN": 16.0, "PBEsol": 9.17, "PBEsol on the mesh": 12.4}, "core's_part_of_a_in_HSE06_MHz": -5.6, "axial_b_MHz": {"HSE06": 5.16, "DD-PBE0": 5.33, "r²SCAN": 5.66, "PBEsol": 5.44, "PBEsol on the mesh": 4.86}, "principal_values_in_HSE06_MHz": [22.8, 7.43, 7.21], "axis_of_b_in_HSE06": "-0.31 0.94 0.13"}, {"nucleus": "²⁹Si", "count": 2, "place_Å": "1.68 -1.12 1.02", "from_the_nearest_atom_with_the_most_spin_Å": 1.92, "neighbours": "3 C at 1.87 to 1.90 Å and 1 B at 1.92 Å", "spin_on_each_atom": {"HSE06": 0.017, "DD-PBE0": 0.018, "r²SCAN": 0.014, "PBEsol": 0.019, "PBEsol on the mesh": 0.019}, "spin_in_its_sphere_in_HSE06": {"s": -0.002, "p": 0.004, "d": 0.007}, "isotropic_a_MHz": {"HSE06": 12.4, "DD-PBE0": 11.7, "r²SCAN": 14.2, "PBEsol": 8.72, "PBEsol on the mesh": 7.13}, "axial_b_MHz": {"HSE06": -3.12, "DD-PBE0": -3.05, "r²SCAN": -2.74, "PBEsol": -2.77, "PBEsol on the mesh": -2.61}, "principal_values_in_HSE06_MHz": [16.2, 14.9, 6.21], "axis_of_b_in_HSE06": "0.90 -0.39 0.20"}, {"nucleus": "¹³C", "count": 2, "place_Å": "-1.54 2.47 0.26", "from_the_nearest_atom_with_the_most_spin_Å": 3.15, "neighbours": "4 Si at 1.87 to 1.92 Å", "spin_on_each_atom": {"HSE06": 0.03, "DD-PBE0": 0.031, "r²SCAN": 0.032, "PBEsol": 0.032, "PBEsol on the mesh": 0.029}, "spin_in_its_sphere_in_HSE06": {"s": 0.001, "p": 0.018}, "isotropic_a_MHz": {"HSE06": 3.0, "DD-PBE0": 2.36, "r²SCAN": 5.97, "PBEsol": 1.33, "PBEsol on the mesh": 2.12}, "core's_part_of_a_in_HSE06_MHz": -3.76, "axial_b_MHz": {"HSE06": 3.72, "DD-PBE0": 3.78, "r²SCAN": 3.9, "PBEsol": 3.73, "PBEsol on the mesh": 3.24}, "principal_values_in_HSE06_MHz": [10.4, -0.83, -0.61], "axis_of_b_in_HSE06": "-0.28 0.95 -0.11"}, {"nucleus": "²⁹Si", "count": 1, "place_Å": "0.00 -0.16 -2.30", "from_the_nearest_atom_with_the_most_spin_Å": 2.96, "neighbours": "1 F at 1.68 Å and 3 C at 1.82 to 1.84 Å", "spin_on_each_atom": {"HSE06": 0.004, "DD-PBE0": 0.004, "r²SCAN": 0.004, "PBEsol": 0.004, "PBEsol on the mesh": 0.004}, "spin_in_its_sphere_in_HSE06": {"s": 0.001, "p": 0.003, "d": 0.001}, "isotropic_a_MHz": {"HSE06": -5.8, "DD-PBE0": -6.17, "r²SCAN": -6.96, "PBEsol": -7.22, "PBEsol on the mesh": -5.88}, "axial_b_MHz": {"HSE06": -1.44, "DD-PBE0": -1.41, "r²SCAN": -1.44, "PBEsol": -1.25, "PBEsol on the mesh": -1.41}, "principal_values_in_HSE06_MHz": [-8.69, -4.45, -4.26], "axis_of_b_in_HSE06": "0.00 0.00 1.00"}], "agreement_between_methods": {"about": "Each is against HSE06. The overlap is 1 − Σ|s − s′|/Σ(|s| + |s′|) over all atoms, and is 1 where their spins are the same. The counts and the mean are over the shells above that have a principal value of 5 MHz or more in HSE06, and the mean is of the changes' sizes, in the principal value whose axis lies nearest to that of HSE06's largest.", "DD-PBE0": {"overlap_of_the_atoms'_spins": 0.97, "shells_with_the_same_sign_of_a": "8 of 8", "same_strongest_shell": true, "mean_change_in_the_largest_principal_value_percent": 6}, "r²SCAN": {"overlap_of_the_atoms'_spins": 0.96, "shells_with_the_same_sign_of_a": "8 of 8", "same_strongest_shell": true, "mean_change_in_the_largest_principal_value_percent": 17}, "PBEsol": {"overlap_of_the_atoms'_spins": 0.89, "shells_with_the_same_sign_of_a": "8 of 8", "same_strongest_shell": true, "mean_change_in_the_largest_principal_value_percent": 19}}, "host_crystal": {"space_group": "P6_3mc", "primitive_cell_Å": ["3.0779 0.0000 0.0000", "-1.5390 2.6655 0.0000", "0.0000 0.0000 10.0772"], "supercell_matrix": [[0, 4, 0], [2, -1, -1], [-5, -2, 0]], "nearest_image_Å": 12.3}, "run_times": ["a rough start in PBEsol or PBEsol+U, an HSE06 relaxation, and the couplings in HSE06 and then in the three other methods, and in PBEsol on a mesh, in VASP (161 atoms): 3,414 s on 16 vCPUs (AMD EPYC)."]}